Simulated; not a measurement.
{"formula": "Bi2CuSnS5", "space_group": "Cmc2_1", "property": "Bader charges", "method": {"name": "r²SCAN, with Bader's analysis of the density", "program": "our DFT code", "known_error": "In our tests on over 100 crystals, our DFT code's and VASP's mean charges of an element differed by 0.01 e in the median, and by about 0.3 e at most, in perchlorates, where our DFT code's match a calculation with all the electrons."}, "notes": ["Sites are numbered by element in the order of the structure's list, and are given only where an element's atoms differ by 0.05 e or more.", "A Bader charge is not an oxidation state: in a salt it's usually smaller, and in an alloy it also counts how the atoms share the space.", "Our own script averages the atoms' charges, and gives any maximum of the density on a bond between two like atoms of a non-metal or metalloid to those atoms.", "Electrons between the atoms, as in an electride, count as an atom's unless the density has a maximum there.", "The values leave out spin–orbit coupling."], "values": {"mean_charges_e": {"Bi": 1.3, "Cu": 0.57, "Sn": 1.32, "S": -0.9}, "charges_of_unlike_sites_e": {"S1": -0.86, "S2": -0.95, "S3": -0.92, "S4": -0.88, "S5": -0.88}, "mean_basin_volumes_Å3": {"Bi": 23.5, "Cu": 13.6, "Sn": 18.5, "S": 25.7}}, "structure": {"cell": {"a": 3.896, "b": 17.137, "c": 12.435}, "sites": [["Bi", "4a", 0, 0.0983, 0], ["Bi", "4a", 0, 0.1422, 0.432], ["Cu", "4a", 0, 0.4973, 0.733], ["Sn", "4a", 0, 0.2024, 0.7353], ["S", "4a", 0, 0.0514, 0.795], ["S", "4a", 0, 0.2901, 0.0914], ["S", "4a", 0, 0.2931, 0.3921], ["S", "4a", 0, 0.366, 0.7792], ["S", "4a", 0, 0.4962, 0.0475]], "relaxed_in": "r²SCAN", "starting_structure": "a calculated one from the Alexandria database"}, "ground_state": {"method": "r²SCAN", "program": "our DFT code", "energy_above_hull_meV_per_atom": 69, "magnetic_order": "none"}, "run_times": {"this_property": ["Our DFT code, r²SCAN single point with Bader charges (18 atoms, 240 k-points): 28 s on 16 vCPUs (AMD EPYC)."]}}